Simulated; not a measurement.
{"formula": "CsRbFe2I8", "space_group": "C2/m", "property": "Bader charges", "method": {"name": "r²SCAN+U+rVV10 (U = 2.5 eV on Fe), with Bader's analysis of the density", "program": "our DFT code", "known_error": "In our tests on over 100 crystals, our DFT code's and VASP's mean charges of an element differed by 0.01 e in the median, and by about 0.3 e at most, in perchlorates, where our DFT code's match a calculation with all the electrons."}, "notes": ["A Bader charge is not an oxidation state: in a salt it's usually smaller, and in an alloy it also counts how the atoms share the space.", "Our own script averages the atoms' charges, and gives any maximum of the density on a bond between two like atoms of a non-metal or metalloid to those atoms.", "The values leave out spin–orbit coupling.", "The remaining notes are on the crystal's structure and ground state.", "In our tests on five chlorides and bromides, the gap in r²SCAN with a U was up to 1.5 eV too narrow.", "With spin–orbit coupling a gap in r²SCAN+U+rVV10 is usually too narrow, so it needn't be nearer the real one than the gap without.", "r²SCAN+U+rVV10 can choose the wrong magnetic order, or give one to a crystal that really has none."], "caution": "The crystal's structure or ground state is in some doubt; see the notes after the results.", "values": {"mean_charges_e": {"Cs": 0.84, "Rb": 0.88, "Fe": 1.15, "I": -0.5}, "mean_basin_volumes_Å3": {"Cs": 41.7, "Rb": 33.2, "Fe": 14.0, "I": 54.2}}, "structure": {"cell": {"a": 14.133, "b": 8.015, "c": 11.746, "beta": 124.66}, "sites": [["Cs", "2a", 0, 0, 0], ["Rb", "2d", 0, 0.5, 0.5], ["Fe", "4i", 0.2311, 0, 0.7922], ["I", "4i", 0.0158, 0, 0.6866], ["I", "4i", 0.359, 0, 0.0568], ["I", "8j", 0.2296, 0.2499, 0.3117]], "relaxed_in": "r²SCAN+U+rVV10 (U = 2.5 eV on Fe)", "starting_structure": "a calculated one from the Alexandria database"}, "ground_state": {"method": "r²SCAN+U+rVV10", "program": "our DFT code", "energy_above_hull_meV_per_atom": 66, "magnetic_order": "antiferromagnetic"}, "notes_on_the_results": {"notes": ["The remaining notes are on the crystal's structure and ground state.", "The crystal's relaxation began in space group P-3m1 with 12 atoms in the primitive cell, and didn't keep that symmetry.", "The ground state's band edges weren't searched for again with spin–orbit coupling, so its gap with that may be too wide."]}, "run_times": {"this_property": ["Our DFT code, r²SCAN+U+rVV10 single point with Bader charges (24 atoms, 36 k-points, spin-polarised): 2.2 min on 16 vCPUs (Intel Xeon)."]}}